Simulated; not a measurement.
{"material": "ZrO2 with Ba on 3.12% of the cation sites and compensating vacancies on 1.56% of the O sites, as a (111) film at -2% biaxial strain", "wanted": "its permittivity, stiffness and piezoelectric constants", "series": ["Fluorite oxides with 1 Ba on cation sites and 1 anion vacancy, in a cell of 32 formula units, as a (111) film at -2% strain: the host changes", "ZrO2 with 1 X on cation sites and 1 anion vacancy, in a cell of 32 formula units, as a (111) film at -2% strain: the element X changes", "ZrO2 with 1 Ba on cation sites and 1 anion vacancy, in a cell of 32 formula units, as a (111) film: the strain changes", "ZrO2 with n Ba on cation sites and n anion vacancies, in a cell of 32 formula units, as a (111) film at -2% strain: the number n changes"], "method": "Plane-wave PAW DFT in our DFT code, at 0 K, in a neutral periodic cell of 32 formula units, Zr31BaO63, with a smooth cutoff centred at 570 eV (510 in HSE06). Structures were searched with the learned potential PET-MAD, and relaxed on the forces of r²SCAN+rVV10. The cations are in one fixed quasi-random arrangement. Vacancies and guest anions are on the lowest sites that a search of each stress-free phase found. The search for the tetragonal phase leans against forms in which Hf and Zr lose their eighth bond, so such a form can lie lower. The film is a bulk cell with no surfaces, whose plane is held at this strain from the same composition's stress-free polar phase (positive is tensile). It can stretch and shear out of that plane. The other phases are clamped to that plane, each in the lowest of the orientations that fit it best. One that wasn't found may last in an orientation that fits less well. Values in r²SCAN, PBEsol and LDA are each relaxed again in that functional, on its own lattice. Gaps are between the last filled and the first empty level on four k-points that include Γ, after a search for lower electronic states, and HSE06's are on the r²SCAN+rVV10 structures. Optical permittivities and Born charges are by perturbation theory, on k-points that our DFT code refines. The ions' harmonic response, the stiffness and the Berry phases are by finite differences on the k-point (¼, ¼, ¼).", "definitions": "Permittivities are relative and at fixed strain, stiffnesses are at fixed field, and piezoelectric constants are the proper ones. All are those of one domain, with no part from moving walls, hopping defects or a change of phase. Axes 1, 2 and 3 are x, y and z, which lie along or near each cell's a, b and c. In the polar phase a is the long axis, and c points along the polarisation as counted from the fluorite structure. The tetragonal phase has a cell like the fluorite's, and its fourfold axis is that of its largest shift, which is usually a. d33f is along the normal of the film, with the plane across it clamped. A mean is a third of the trace. Stiffnesses are the slopes of the stress in the strained state, and C13 is that of σ3. The effective polar frequency is that at which one vibration with all the Born charges' strength would give the ions' part of the permittivity. The shifts are means along axis 3, for a field or a strain along it, and linearity is tested only there. Coordinations are Hoppe's effective ones.", "known_errors": ["Mean errors of r²SCAN+rVV10 against measurements at room temperature, with marks that were set beforehand: monoclinic and polar fluorites' static permittivity, 17% on 4 values (mark 25%); bulk yttria-stabilised zirconia's static permittivity, 21% on 4 values (mark 20%) and 44% on 1 change with doping, which misses; doped tetragonal and cubic films' static permittivity, 41% on 6 values (mark 25%), which misses; yttria-stabilised zirconia's optical permittivity, 9% on 1 value (mark 10%).", "For HfO2 and its alloys alone, the sizes were off by these amounts: static permittivity −31 to +145% (8 values).", "For ZrO2 and its alloys alone, the sizes were off by these amounts: static permittivity −11 to +27% (6 values); optical permittivity +9% (1 value).", "Laboratories differ by up to about half on these permittivities. Stiffnesses, piezoelectric constants, strained films and uncompensated vacancies weren't checked against measurements.", "Against denser k-meshes, in one or two doped cells, the semilocal permittivities, stiffnesses and e33 moved by 0.2% at most, and the shears' e by under 2%, but the one k-point splits tetragonal HfO2's two equal principal values by up to 6%.", "In 16 polar cells VASP, along our DFT code's patterns of shifts, differed on average by 2.9% in the ions' part of ε33, 3.7% in e33 and 0.6% in C33.", "In 3 doped hafnias, the standard deviation between two or three quasi-random arrangements was 0 to 2% in the monoclinic phase's mean static permittivity, 1 to 5% in the polar one's, 18 to 39% in the tetragonal one's and 7 to 43% in e33.", "In 5 doped zirconias, the standard deviation between two or three quasi-random arrangements was 0 to 1% in the monoclinic phase's mean static permittivity, 1 to 10% in the polar one's, 2 to 7% in the tetragonal one's and 3 to 32% in e33."], "doubts": ["Some of these results are doubtful; see the notes after them."], "phases": {"polar orthorhombic (Pca2₁)": {"mean_static_permittivity": {"r²SCAN+rVV10": 24.2, "r²SCAN": 25.0, "PBEsol": 25.5, "LDA": 24.0}, "static_permittivity_normal_to_the_film": {"r²SCAN+rVV10": 25.6, "r²SCAN": 26.6, "PBEsol": 27.0, "LDA": 25.1}, "static_permittivity_11_22_33": {"r²SCAN+rVV10": [20.8, 24.3, 27.5], "r²SCAN": [21.4, 25.4, 28.3], "PBEsol": [21.9, 26.2, 28.5], "LDA": [20.6, 24.4, 27.1]}, "mean_optical_permittivity": {"r²SCAN+rVV10": 5.04, "r²SCAN": 5.02, "PBEsol": 5.5, "LDA": 5.49}, "e33_C_per_m2": {"r²SCAN+rVV10": -2.35, "r²SCAN": -2.01, "PBEsol": -2.26, "LDA": -2.72}, "e31_C_per_m2": {"r²SCAN+rVV10": -1.34, "r²SCAN": -1.49, "PBEsol": -1.26, "LDA": -1.06}, "e32_C_per_m2": {"r²SCAN+rVV10": -2.33, "r²SCAN": -2.3, "PBEsol": -2.26, "LDA": -2.27}, "e15_C_per_m2": {"r²SCAN+rVV10": -0.17, "r²SCAN": -0.21, "PBEsol": -0.17, "LDA": -0.11}, "e24_C_per_m2": {"r²SCAN+rVV10": 0.67, "r²SCAN": 0.7, "PBEsol": 0.72, "LDA": 0.7}, "d33f_pm_per_V": {"r²SCAN+rVV10": -4.3, "r²SCAN": -4.72, "PBEsol": -4.43, "LDA": -4.1}, "C11_C22_C33_GPa": {"r²SCAN+rVV10": [400, 355, 340], "r²SCAN": [384, 357, 354], "PBEsol": [385, 344, 332], "LDA": [414, 358, 328]}, "C23_C13_C12_GPa": {"r²SCAN+rVV10": [115, 123, 160], "r²SCAN": [119, 118, 151], "PBEsol": [114, 123, 157], "LDA": [117, 136, 176]}, "C44_C55_C66_GPa": {"r²SCAN+rVV10": [88, 93, 122], "r²SCAN": [86, 86, 117], "PBEsol": [82, 86, 115], "LDA": [87, 95, 124]}, "gap_eV": {"r²SCAN+rVV10": 4.19, "r²SCAN": 4.21, "PBEsol": 3.68, "LDA": 3.66, "HSE06": 5.27}, "lattice_constants_A": {"r²SCAN+rVV10": [5.245, 5.025, 5.07], "r²SCAN": [5.26, 5.039, 5.089], "PBEsol": [5.231, 5.017, 5.06], "LDA": [5.189, 4.981, 5.016]}, "what_explains_them_in_r²SCAN+rVV10": {"angles_deg": [88.6, 88.7, 88.6], "volume_per_cation_site_A3": 33.38, "density_g_per_cm3": 6.176, "by_element": {"Ba": {"coordination": 6.9, "bond_A": 2.585, "bader_charge_e": 1.52, "mean_born_charge_e": 2.88, "shift_against_O_pm_per_MV_per_cm": 0.46, "shift_against_O_pm_per_percent_of_strain": -1.32}, "Zr": {"coordination": 6.6, "bond_A": 2.13, "bader_charge_e": 2.68, "mean_born_charge_e": 5.36, "shift_against_O_pm_per_MV_per_cm": 0.95, "shift_against_O_pm_per_percent_of_strain": -1.56}, "O": {"coordination": 3.3, "bond_A": 2.13, "bader_charge_e": -1.34, "mean_born_charge_e": -2.68}}, "mean_stress_in_the_plane_GPa": -8.0, "anions'_mean_polar_shift_A": 0.31, "vacancies'_and_guest_anions'_sites": [{"what": "anion vacancy", "bonded_sites": ["Ba", "Zr", "Zr"], "nearest_dopant_A": 2.1}], "effective_polar_frequency_per_cm": 312, "ions'_part_of_the_permittivity_33": {"linear": 22.6, "between fields of ±1 MV/cm": 22.6}, "with_the_ions_clamped": {"e33_C_per_m2": 0.6, "C33_GPa": 426}, "ions'_part_of_e33_C_per_m2": {"linear": -2.95, "between strains of ±0.5%": -2.95}}}, "tetragonal (P4₂/nmc)": {"orientation": "It has its fourfold axis at about 55° to the film's normal.", "mean_static_permittivity": {"r²SCAN+rVV10": 37.4, "r²SCAN": 37.5, "PBEsol": 38.5, "LDA": 39.7}, "static_permittivity_normal_to_the_film": {"r²SCAN+rVV10": 40.0, "r²SCAN": 40.2, "PBEsol": 40.6, "LDA": 45.1}, "static_permittivity's_principal_values": {"r²SCAN+rVV10": [20.4, 42.6, 49.2], "r²SCAN": [18.7, 40.8, 52.9], "PBEsol": [22.0, 43.2, 50.3], "LDA": [23.1, 38.3, 57.6]}, "mean_optical_permittivity": {"r²SCAN+rVV10": 5.03, "r²SCAN": 4.93, "PBEsol": 5.47, "LDA": 5.52}, "gap_eV": {"r²SCAN+rVV10": 4.44, "r²SCAN": 4.48, "PBEsol": 3.93, "LDA": 3.87, "HSE06": 5.57}, "lattice_constants_A": {"r²SCAN+rVV10": [5.226, 5.106, 5.102], "r²SCAN": [5.291, 5.135, 5.137], "PBEsol": [5.211, 5.097, 5.094], "LDA": [5.135, 5.052, 5.047]}, "share_of_Hf_and_Zr_with_eight_bonds_of_those_that_vacancies_allow": {"r²SCAN+rVV10": 0.63, "r²SCAN": 0.37, "PBEsol": 0.59, "LDA": 0.81}, "what_explains_them_in_r²SCAN+rVV10": {"angles_deg": [87.3, 88.5, 88.0], "volume_per_cation_site_A3": 33.97, "density_g_per_cm3": 6.07, "by_element": {"Ba": {"coordination": 7.5, "bond_A": 2.588, "bader_charge_e": 1.53, "mean_born_charge_e": 2.83, "shift_against_O_pm_per_MV_per_cm": 1.55}, "Zr": {"coordination": 6.5, "bond_A": 2.142, "bader_charge_e": 2.69, "mean_born_charge_e": 5.39, "shift_against_O_pm_per_MV_per_cm": 1.61}, "O": {"coordination": 3.3, "bond_A": 2.146, "bader_charge_e": -1.35, "mean_born_charge_e": -2.69}}, "mean_stress_in_the_plane_GPa": -1.9, "anions'_mean_tetragonal_shift_along_a_b_c_A": [0.27, 0.02, 0.0], "vacancies'_and_guest_anions'_sites": [{"what": "anion vacancy", "bonded_sites": ["Ba", "Zr", "Zr", "Zr"], "nearest_dopant_A": 2.0}], "effective_polar_frequency_per_cm": 238, "ions'_part_of_the_permittivity_33": {"linear": 39.2, "between fields of ±1 MV/cm": 39.4}}}, "monoclinic (P2₁/c)": {"not_found": "It relaxed to a structure nearer to the tetragonal phase. It ended 0.19 Å rms from the pure tetragonal phase, with 1 atom over 0.7 Å from its sites, and 10% of the way to the polar phase."}}, "changes": {"from": "ZrO2 with Ba on 3.12% of the cation sites and compensating vacancies on 1.56% of the O sites, as a (111) film at 0% biaxial strain", "the polar phase's static permittivity normal to the film": {"r²SCAN+rVV10": 0.1, "r²SCAN": 0.2, "PBEsol": 0.1, "LDA": 0.1, "methods_agree_on_the_sign": "too close to tell"}, "the polar phase's e33, in C/m²": {"r²SCAN+rVV10": -0.7, "r²SCAN": -0.57, "PBEsol": -0.7, "LDA": -0.86, "methods_agree_on_the_sign": "yes"}, "the polar phase's d33 with its plane clamped, in pm/V": {"r²SCAN+rVV10": -1.4, "r²SCAN": -1.55, "PBEsol": -1.64, "LDA": -1.64, "methods_agree_on_the_sign": "yes"}, "the tetragonal phase's static permittivity normal to the film, with its fourfold axis at about 55° to the film's normal": {"r²SCAN+rVV10": -12.5, "r²SCAN": -15.6, "PBEsol": -12.5, "LDA": 0.3, "methods_agree_on_the_sign": "too close to tell"}}, "r²SCAN+rVV10_structure_of_the_polar_phase": {"cell_A": [[10.489, 0.127, 0.123], [0.118, 10.049, 0.123], [0.118, 0.127, 10.139]], "fractional_positions": {"Ba": "0.0074 0.0367 0.0083", "Zr": "0.9806 0.9909 0.5027; 0.0126 0.7594 0.7564; 0.0128 0.7569 0.2509; 0.9857 0.4825 0.9985; 0.9828 0.4968 0.5011; 0.0148 0.2575 0.7377; 0.0119 0.2639 0.2726; 0.7655 0.9857 0.7461; 0.7627 0.9855 0.2486; 0.7384 0.7612 0.0025; 0.7331 0.7589 0.5010; 0.7658 0.4867 0.7508; 0.7632 0.4891 0.2469; 0.7271 0.2559 0.9994; 0.7276 0.2562 0.4974; 0.4822 0.9885 0.9996; 0.4815 0.9886 0.5002; 0.5173 0.7569 0.7526; 0.5153 0.7573 0.2520; 0.4895 0.4960 0.9980; 0.4842 0.4930 0.4975; 0.5175 0.2562 0.7477; 0.5131 0.2560 0.2498; 0.2631 0.9836 0.7525; 0.2632 0.9834 0.2538; 0.2334 0.7547 0.9992; 0.2294 0.7586 0.5022; 0.2642 0.4911 0.7449; 0.2629 0.4908 0.2460; 0.2542 0.2639 0.9884; 0.2370 0.2575 0.4952", "O": "0.8653 0.8516 0.8720; 0.8788 0.8468 0.6236; 0.8689 0.8541 0.3786; 0.8721 0.8372 0.1320; 0.9339 0.5797 0.8168; 0.8129 0.5872 0.5689; 0.9311 0.5837 0.3167; 0.8138 0.5772 0.0625; 0.8720 0.3394 0.8749; 0.8794 0.3540 0.6219; 0.8639 0.3552 0.3781; 0.8876 0.3382 0.1254; 0.9360 0.0809 0.7617; 0.8039 0.0787 0.5468; 0.9379 0.0829 0.2975; 0.7877 0.0852 0.0686; 0.6163 0.8936 0.8764; 0.6293 0.8934 0.6251; 0.6154 0.8916 0.3750; 0.6276 0.8936 0.1263; 0.6839 0.6576 0.8171; 0.5622 0.6603 0.5655; 0.6834 0.6568 0.3186; 0.5659 0.6598 0.0686; 0.6180 0.3936 0.8715; 0.6311 0.3937 0.6231; 0.6143 0.3924 0.3720; 0.6322 0.3919 0.1242; 0.6835 0.1584 0.8135; 0.5589 0.1586 0.5660; 0.6806 0.1600 0.3149; 0.5467 0.1644 0.0607; 0.3712 0.8517 0.8775; 0.3794 0.8517 0.6270; 0.3675 0.8500 0.3782; 0.3842 0.8536 0.1258; 0.4323 0.5886 0.8152; 0.3144 0.5874 0.5657; 0.4305 0.5846 0.3115; 0.3149 0.5824 0.0646; 0.3748 0.3585 0.8681; 0.3829 0.3516 0.6199; 0.3658 0.3539 0.3696; 0.3844 0.3553 0.1202; 0.4251 0.0914 0.8200; 0.3095 0.0856 0.5684; 0.4306 0.0849 0.3162; 0.2902 0.0819 0.0648; 0.1265 0.8819 0.8706; 0.1273 0.8960 0.6255; 0.1151 0.8939 0.3778; 0.1425 0.8725 0.1361; 0.1808 0.6529 0.8197; 0.0632 0.6591 0.5724; 0.1825 0.6560 0.3255; 0.0687 0.6413 0.0756; 0.1232 0.3895 0.8732; 0.1339 0.3916 0.6221; 0.1183 0.3997 0.3741; 0.1301 0.3581 0.1214; 0.1744 0.1537 0.8261; 0.0578 0.1719 0.5408; 0.1837 0.1594 0.3109"}}, "notes_on_the_results": {"doubts": ["In r²SCAN+rVV10, r²SCAN and PBEsol the tetragonal cell has distorted with the cell's own period, and only 37 to 63% of the Hf and Zr that could have eight bonds keep them. That can halve its permittivity. The other methods are in a less distorted form."]}, "run_times": ["one phase's search with PET-MAD, and its r²SCAN+rVV10 relaxations in our DFT code, 3 runs (95 atoms): 400 to 775 s each on 4 vCPUs (AMD EPYC).", "one phase's search with PET-MAD, and its r²SCAN+rVV10 relaxations in our DFT code, 3 runs (95 atoms): 798 to 1,360 s each on 8 vCPUs (AMD EPYC).", "one phase's r²SCAN+rVV10 relaxations in our DFT code as a clamped film, with starts and steps from PET-MAD, 3 runs (95 atoms): 294 to 543 s each on 8 vCPUs (Intel Xeon).", "r²SCAN+rVV10 relaxations and responses to fields and strains, for 2 phases, in our DFT code (95 atoms): 1,686 s on 16 vCPUs (AMD EPYC).", "the phases relaxed again in r²SCAN, in our DFT code, with steps from PET-MAD (95 atoms): 331 s on 8 vCPUs (AMD EPYC 9755).", "r²SCAN relaxations and responses to fields and strains, for 2 phases, in our DFT code (95 atoms): 2,814 s on 16 vCPUs (Intel Xeon).", "the phases relaxed again in PBEsol, in our DFT code, with steps from PET-MAD (95 atoms): 230 s on 8 vCPUs (AMD EPYC 9755).", "PBEsol relaxations and responses to fields and strains, for 2 phases, in our DFT code (95 atoms): 1,136 s on 16 vCPUs (Intel Xeon).", "the phases relaxed again in LDA, in our DFT code, with steps from PET-MAD (95 atoms): 185 s on 8 vCPUs (Intel Xeon).", "LDA relaxations and responses to fields and strains, for 2 phases, in our DFT code (95 atoms): 541 s on 16 vCPUs (AMD EPYC).", "HSE06 single points in our DFT code, with a search for lower electronic states (95 atoms): 733 s on 16 vCPUs (Intel Xeon)."]}